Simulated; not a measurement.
{"material": "amorphous SiO₂/largely crystalline HfO₂ with an oxide layer of 75% Dy and 25% Al", "family": "dipole layers between amorphous silica and largely crystalline hafnia", "design": {"dopant": "Dy", "codopant": "Al", "share": 25}, "added_cations_1e14_per_cm2": {"Al": 1.81, "Dy": 5.44}, "method": "Learned potentials made this structure. NEP89 quenched the two films, and PET-MAD relaxed them, and then, with every mass set to 25 u, melted the middle of the stack at 5000 K, held it at 3200 K for 4.5 ps, cooled it to 1400 K in 9 ps and then to 100 K, and relaxed it. r²SCAN in our DFT code at 500 eV (PAW, Γ point, dipole correction) then relaxed it for up to 12 steps, towards 0.12 eV/Å. Atoms tagged 0 stayed where the potentials put them, and those tagged 2 moved as one body. The undoped stacks' and crystalline oxides' values were calculated beforehand in our DFT code, with the same PAW files. A threshold shift is the vacuum step of a blank, which is the same stack with a layer of HfO₂, less this stack's. The learned potential is poor for open 4f shells, so it melted Y in place of Dy, and only the DFT relaxation tells the two apart. There Dy is trivalent, with its 4f electrons held in the core, so their levels are left out of the gap.", "check_against_measurements": "This method missed its check: for six elements, differences between mean shifts were 0.32 V off, where 0.25 was allowed and predicting no change gives 0.44. That supports a large change's direction, and not its size. The other quantities are unchecked. Measured with Al alone, in other stacks: +40 mV for each 10¹⁴/cm² (Suarez-Segovia et al., IEEE Electron Device Letters), and +0.12 V for 0.56 nm of its oxide (Zheng et al., IEEE Transactions on Electron Devices, 2022). Measured with Dy alone, in other stacks: about −0.25 V from a 1 nm cap, of which an unknown share reached the interface (Van Elshocht et al., Journal of Vacuum Science and Technology B 27, 209, 2009).", "limits": "There is no silicon channel, gate metal or fixed charge, and the layer was put at the interface by hand. The potentials have no explicit long-range electrostatics. PET-MAD's energies favour large dipoles more than r²SCAN's do, so it probably exaggerates differences between layers. The slab's free faces can set its gap. The melt's height is fixed by an assumed volume for each oxide, which the added thickness mostly repeats.", "note": "This is one small glass. Its step scatters from glass to glass by 0.6 to 1.2 V, depending on the layer, so only the mean of many is a prediction. A state's shares are as our DFT code divides it among the atoms, and another division would give other shares.", "caution": "Some of these results are doubtful; see the notes after them.", "zero_of_the_shifts": "The blank only adds HfO₂ to HfO₂, which should shift nothing, yet its vacuum step lies 0.26 ± 0.05 V from that of the stack with no layer, for an unknown cause. So the zero of these shifts is unsure by about that much, and those from the blank were mostly more negative than the measured ones.", "threshold_shift_of_all_cells_V": {"mean": -0.287, "standard_error": 0.082, "cells": 128, "mean_from_the_stack_with_no_layer": -0.023}, "r2SCAN": {"vacuum_step_hafnia_less_silica_eV": -0.354, "slab_gap_eV": 4.446, "highest_filled_state_shares": {"O": 0.95, "Si": 0.0, "Hf": 0.05, "Dy": 0.0, "Al": 0.0}, "lowest_empty_state_shares": {"O": 0.46, "Si": 0.03, "Hf": 0.5, "Dy": 0.02, "Al": 0.0}, "threshold_shift_V": -0.413, "largest_force_left_eV_per_angstrom": 0.086, "dopants": {"Al": {"effective_coordination_number": 3.99, "oxygen_bond_angstrom": 1.764, "share_of_its_oxygens_on_Si": 0.25, "share_of_its_oxygens_on_Hf": 0.62}, "Dy": {"effective_coordination_number": 4.96, "oxygen_bond_angstrom": 2.269, "share_of_its_oxygens_on_Si": 0.56, "share_of_its_oxygens_on_Hf": 0.48}}, "Si_O_Si_bridges": 38, "oxygens_on_one_Si": 21, "O_O_bonds": 0}, "structure_from_the_learned_potentials": {"cell_angstrom": [10.5, 10.5, 29.0], "elements": "O Si Si O O Si Si O O Si O O O O O O Si Si O O O O O Si O O O O O Si O O Si Si Si O O O O O Si O Si O O Si O Si O O O O O O Si Si Si O Si O Si O O O O O Si Si Si O O O O O Hf O O O O O Hf O Hf O Hf O O O O Hf O O O O O Hf O Hf Hf O Hf O O Hf Hf O O O O Hf O O Hf O O Hf Hf O Hf Hf O Hf Hf O O O Hf O O O O Hf O Hf O O Hf Hf O O O O O O Dy O O Dy O O O O Dy Dy O Dy Dy Al O O O O Al O", "tags": "10001001011011011111001100001111101001110010110010011001110010110010011122221221212122121122222112222121121211221221121211111121211221122211111111111111111111111111", "positions_angstrom": [[7.825, 3.43, 13.717], [0.858, 0.258, 6.471], [0.683, 7.931, 6.123], [0.767, 7.976, 7.754], [7.22, 5.265, 11.691], [5.648, 7.048, 6.378], [1.409, 3.101, 6.536], [3.541, 9.446, 12.465], [6.904, 7.275, 5.326], [0.216, 10.363, 16.541], [0.096, 0.383, 12.342], [8.52, 2.298, 7.999], [6.426, 0.691, 15.731], [3.85, 1.596, 17.043], [2.857, 6.079, 7.843], [2.383, 8.444, 9.431], [9.726, 10.356, 13.635], [3.295, 0.275, 16.342], [6.021, 0.08, 11.741], [2.688, 3.307, 10.455], [10.346, 3.455, 6.278], [1.143, 9.414, 5.589], [1.224, 4.739, 12.313], [10.204, 0.42, 10.801], [4.306, 6.373, 5.722], [8.108, 4.556, 6.777], [7.948, 8.412, 7.41], [8.141, 2.042, 5.526], [8.578, 0.364, 10.7], [7.804, 2.747, 9.379], [9.634, 5.926, 11.417], [1.158, 7.328, 12.409], [3.797, 9.295, 14.026], [8.178, 8.204, 5.79], [6.989, 0.251, 10.5], [1.36, 10.481, 7.994], [1.685, 6.778, 5.595], [0.508, 1.604, 10.081], [6.387, 9.558, 9.439], [0.186, 0.352, 14.874], [8.206, 0.493, 6.079], [6.148, 6.028, 7.526], [6.72, 4.376, 12.983], [6.993, 0.261, 7.174], [1.096, 5.884, 14.803], [2.016, 2.156, 9.567], [1.627, 2.932, 8.123], [8.802, 3.104, 6.602], [10.468, 9.466, 10.067], [5.395, 8.51, 7.107], [6.852, 3.969, 9.028], [8.794, 3.507, 10.446], [5.847, 5.368, 13.919], [9.749, 0.4, 6.593], [2.838, 5.842, 6.249], [1.637, 4.617, 13.879], [8.471, 5.133, 10.675], [3.576, 0.295, 14.736], [6.639, 9.308, 7.842], [1.596, 1.596, 5.903], [0.719, 6.093, 11.513], [2.412, 4.269, 5.963], [3.036, 0.887, 9.712], [6.701, 1.661, 9.793], [9.667, 7.594, 5.6], [8.064, 9.692, 5.084], [2.656, 6.742, 9.346], [0.899, 9.18, 8.844], [7.376, 5.182, 8.094], [8.311, 5.91, 9.216], [1.31, 6.1, 10.004], [3.906, 6.44, 10.296], [4.526, 6.567, 22.104], [4.196, 8.317, 23.915], [3.047, 10.067, 23.489], [7.004, 4.817, 23.869], [8.658, 3.716, 19.105], [9.449, 8.32, 23.912], [7.047, 10.071, 21.909], [9.494, 4.152, 16.53], [0.383, 1.317, 22.383], [9.645, 8.771, 13.612], [5.64, 4.816, 22.39], [0.474, 6.538, 17.951], [3.05, 3.067, 23.487], [1.752, 4.823, 23.865], [2.893, 5.106, 18.98], [7.053, 6.561, 21.907], [3.238, 0.287, 19.458], [7.33, 10.348, 19.815], [4.523, 3.067, 22.096], [4.522, 10.07, 22.105], [9.774, 6.571, 22.099], [1.751, 1.317, 23.855], [9.448, 4.823, 23.916], [1.488, 6.44, 19.755], [8.236, 6.289, 18.289], [8.303, 6.568, 23.492], [5.638, 1.32, 22.394], [9.446, 1.313, 23.911], [8.301, 3.068, 23.497], [5.292, 8.84, 14.486], [1.798, 3.071, 21.903], [9.826, 2.084, 18.737], [5.719, 2.262, 16.916], [7.053, 3.068, 21.911], [0.094, 8.707, 16.176], [9.774, 3.071, 22.107], [0.425, 8.198, 20.3], [1.417, 9.872, 19.707], [9.768, 10.068, 22.094], [7.007, 8.317, 23.861], [0.801, 7.838, 14.328], [1.798, 10.064, 21.902], [1.802, 6.567, 21.902], [6.817, 2.956, 19.754], [6.921, 6.901, 19.729], [4.192, 1.322, 23.915], [4.738, 5.12, 18.17], [3.05, 6.566, 23.49], [2.723, 8.198, 19.271], [4.384, 9.218, 18.95], [9.43, 7.983, 17.845], [3.26, 4.565, 13.706], [1.106, 2.988, 18.187], [8.418, 0.789, 13.778], [0.389, 4.822, 22.388], [5.408, 7.011, 18.358], [1.754, 8.319, 23.859], [0.756, 1.299, 20.142], [0.536, 4.881, 20.356], [8.301, 10.067, 23.491], [7.004, 1.322, 23.87], [6.253, 9.297, 16.211], [5.754, 8.52, 20.347], [4.194, 4.813, 23.91], [0.387, 8.321, 22.384], [5.636, 8.319, 22.391], [5.644, 3.309, 12.298], [5.869, 1.221, 20.36], [6.096, 4.971, 20.113], [8.627, 1.275, 20.174], [1.787, 0.153, 16.876], [8.26, 8.508, 19.513], [2.649, 2.654, 19.638], [7.982, 8.445, 16.55], [6.556, 4.251, 17.314], [4.028, 9.738, 10.525], [2.614, 8.398, 14.668], [3.833, 4.943, 16.392], [6.202, 9.851, 18.189], [9.752, 1.242, 16.868], [3.94, 4.543, 11.484], [1.213, 4.714, 16.885], [1.048, 3.403, 14.751], [9.524, 2.552, 14.985], [6.302, 1.49, 13.605], [4.62, 4.534, 14.86], [4.125, 9.452, 16.907], [4.853, 3.118, 18.808], [7.244, 1.747, 18.155], [5.35, 2.948, 15.058], [8.262, 4.662, 17.641], [10.388, 9.88, 18.269]]}, "structure_after_r2SCAN": {"cell_angstrom": [10.5, 10.5, 29.0], "elements": "O Si Si O O Si Si O O Si O O O O O O Si Si O O O O O Si O O O O O Si O O Si Si Si O O O O O Si O Si O O Si O Si O O O O O O Si Si Si O Si O Si O O O O O Si Si Si O O O O O Hf O O O O O Hf O Hf O Hf O O O O Hf O O O O O Hf O Hf Hf O Hf O O Hf Hf O O O O Hf O O Hf O O Hf Hf O Hf Hf O Hf Hf O O O Hf O O O O Hf O Hf O O Hf Hf O O O O O O Dy O O Dy O O O O Dy Dy O Dy Dy Al O O O O Al O", "tags": "10001001011011011111001100001111101001110010110010011001110010110010011122221221212122121122222112222121121211221221121211111121211221122211111111111111111111111111", "positions_angstrom": [[7.671, 3.425, 13.725], [0.858, 0.258, 6.471], [0.683, 7.931, 6.123], [0.767, 7.976, 7.754], [7.136, 5.238, 11.683], [5.648, 7.048, 6.378], [1.409, 3.101, 6.536], [3.414, 9.554, 12.458], [6.904, 7.275, 5.326], [0.002, 10.376, 16.553], [0.007, 0.408, 12.353], [8.52, 2.298, 7.999], [6.287, 0.722, 15.746], [3.664, 1.615, 17.036], [2.857, 6.079, 7.843], [2.38, 8.446, 9.424], [9.586, 10.38, 13.613], [3.082, 0.3, 16.355], [5.964, 0.098, 11.722], [2.591, 3.324, 10.485], [10.346, 3.455, 6.278], [1.143, 9.414, 5.589], [1.144, 4.784, 12.312], [10.17, 0.41, 10.799], [4.306, 6.373, 5.722], [8.108, 4.556, 6.777], [7.948, 8.412, 7.41], [8.141, 2.042, 5.526], [8.548, 0.339, 10.659], [7.8, 2.748, 9.382], [9.55, 5.944, 11.441], [1.042, 7.371, 12.426], [3.618, 9.365, 14.027], [8.178, 8.204, 5.79], [6.955, 0.258, 10.496], [1.36, 10.481, 7.994], [1.685, 6.778, 5.595], [0.47, 1.59, 10.067], [6.37, 9.564, 9.429], [-0.0, 0.376, 14.886], [8.206, 0.493, 6.079], [6.148, 6.028, 7.526], [6.585, 4.366, 12.967], [6.993, 0.261, 7.174], [0.952, 5.898, 14.811], [1.973, 2.163, 9.578], [1.627, 2.932, 8.123], [8.802, 3.104, 6.602], [10.479, 9.459, 10.078], [5.395, 8.51, 7.107], [6.852, 3.969, 9.028], [8.771, 3.51, 10.463], [5.682, 5.358, 13.88], [9.749, 0.4, 6.593], [2.838, 5.842, 6.249], [1.49, 4.628, 13.896], [8.408, 5.13, 10.69], [3.367, 0.344, 14.748], [6.639, 9.308, 7.842], [1.596, 1.596, 5.903], [0.633, 6.136, 11.518], [2.412, 4.269, 5.963], [3.01, 0.912, 9.709], [6.691, 1.668, 9.786], [9.667, 7.594, 5.6], [8.064, 9.692, 5.084], [2.617, 6.738, 9.351], [0.899, 9.18, 8.844], [7.376, 5.182, 8.094], [8.288, 5.913, 9.225], [1.24, 6.147, 10.009], [3.841, 6.414, 10.323], [4.267, 6.594, 22.127], [3.936, 8.344, 23.938], [2.788, 10.094, 23.512], [6.745, 4.844, 23.892], [8.423, 3.735, 19.126], [9.19, 8.347, 23.936], [6.788, 10.098, 21.933], [9.292, 4.159, 16.554], [0.124, 1.344, 22.406], [9.502, 8.794, 13.586], [5.381, 4.843, 22.414], [0.255, 6.544, 17.964], [2.791, 3.094, 23.51], [1.493, 4.85, 23.888], [2.634, 5.107, 18.941], [6.794, 6.588, 21.931], [2.986, 0.315, 19.461], [7.084, 10.386, 19.844], [4.264, 3.094, 22.119], [4.262, 10.097, 22.128], [9.515, 6.598, 22.123], [1.492, 1.344, 23.878], [9.189, 4.85, 23.939], [1.245, 6.46, 19.772], [8.019, 6.307, 18.325], [8.044, 6.594, 23.516], [5.379, 1.346, 22.417], [9.187, 1.34, 23.934], [8.042, 3.095, 23.521], [5.107, 8.91, 14.495], [1.539, 3.098, 21.926], [9.568, 2.091, 18.748], [5.53, 2.279, 16.935], [6.794, 3.095, 21.934], [-0.122, 8.722, 16.187], [9.515, 3.098, 22.13], [0.17, 8.213, 20.305], [1.18, 9.9, 19.748], [9.508, 10.094, 22.117], [6.748, 8.344, 23.884], [0.63, 7.848, 14.345], [1.539, 10.091, 21.925], [1.543, 6.594, 21.926], [6.581, 2.991, 19.791], [6.686, 6.938, 19.742], [3.933, 1.349, 23.938], [4.52, 5.132, 18.19], [2.791, 6.593, 23.514], [2.486, 8.214, 19.314], [4.133, 9.238, 18.962], [9.212, 8.004, 17.888], [3.111, 4.548, 13.747], [0.86, 2.986, 18.198], [8.277, 0.811, 13.717], [0.13, 4.848, 22.411], [5.182, 7.032, 18.368], [1.495, 8.346, 23.883], [0.506, 1.326, 20.163], [0.311, 4.894, 20.374], [8.042, 10.094, 23.514], [6.745, 1.348, 23.893], [6.052, 9.34, 16.248], [5.503, 8.552, 20.362], [3.935, 4.84, 23.933], [0.128, 8.348, 22.408], [5.377, 8.346, 22.414], [5.513, 3.298, 12.284], [5.624, 1.254, 20.381], [5.849, 5.006, 20.124], [8.397, 1.29, 20.213], [1.572, 0.18, 16.88], [8.007, 8.546, 19.526], [2.377, 2.696, 19.684], [7.759, 8.463, 16.602], [6.35, 4.276, 17.338], [4.004, 9.768, 10.534], [2.427, 8.45, 14.636], [3.671, 4.953, 16.391], [5.95, 9.905, 18.207], [9.526, 1.243, 16.871], [3.807, 4.563, 11.555], [1.02, 4.729, 16.926], [0.859, 3.416, 14.739], [9.359, 2.562, 15.003], [6.172, 1.488, 13.616], [4.481, 4.535, 14.878], [3.895, 9.464, 16.913], [4.636, 3.138, 18.82], [7.048, 1.766, 18.194], [5.213, 2.961, 15.07], [8.056, 4.687, 17.664], [10.175, 9.904, 18.281]]}, "notes_on_the_results": {"known_limit": "Where our DFT code holds a lanthanide's 4f shell in the core, it uses pslibrary's PAW files with an added f projector. That projector was set by agreement with VASP, so a repeat in VASP isn't wholly independent. "}, "run_times": ["melt and quench of 2 cells with the learned potential PET-MAD, 64 runs (164 atoms): 2,226 to 5,604 s each on 4 vCPUs (AMD EPYC, Intel Xeon).", "r²SCAN relaxation in our DFT code, 128 runs (164 atoms): 126 to 999 s each on 16 vCPUs (AMD EPYC, Intel Xeon).", "HSE06 single point in our DFT code, 4 runs (164 atoms): 630 to 1,630 s each on 16 vCPUs (AMD EPYC, Intel Xeon)."]}